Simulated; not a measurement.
{"formula": "La5Mg3", "space_group": "Cmmm", "property": "relaxed structure and formation energy", "method": {"name": "r²SCAN", "program": "dft", "known_error": "On alloys and other crystals with few anions or none in our tests, it missed measured formation enthalpies by 0.05 eV per atom and volumes by 1.5% on average. Its competing phases and elements may have used any of our builds. Put on one zero, their energies agreed within 0.13 meV per atom in nine of ten, but about one magnetic run in fifty ended in another state."}, "notes": ["A learned potential took the relaxation's first steps, and DFT finished it. No distortion of lower symmetry was looked for, except any that an order of spins or orbitals brings, so the crystal may be unstable against one.", "The hull is built from a list of measured and predicted phases of these elements, in the same method. Most of those were relaxed by a learned potential and then loosely by DFT, which in a few left the potential's cell as it was.", "The states at the Fermi level are averaged over about 0.1 eV.", "A label such as La1 counts that element's sites, in the structure's order.", "The formation energy is relative to double hcp La and hcp Mg."], "caution": "Some of these results are doubtful; see the notes after them.", "values": {"formation_energy_eV_per_atom": -0.037, "energy_above_hull_meV_per_atom": 63, "cohesive_energy_eV_per_atom": 3.14, "band_gap_eV": 0.0, "states_at_fermi_level_per_eV_per_atom": 1.24, "unenhanced_sommerfeld_coefficient_mJ_per_K2_per_mol_of_atoms": 2.93, "density_g_per_cm3": 4.79, "volume_Å3_per_atom": 33.26, "magnetic_order": "ferromagnetic", "kind_of_order_is_decided_in_this_method": false, "net_moment_μB_per_formula_unit": 1.51, "dimensions_of_bonding": 3, "is_polar": false, "nearest_neighbours_Å": {"La–Mg": 3.38, "La–La": 3.5}, "neighbours": {"La1": "8 La (4 at 3.50 and 4 at 3.68 Å) and 4 Mg at 3.84 Å", "La2": "6 La (2 at 3.50 and 4 at 3.97 Å) and 6 Mg (2 at 3.50 and 4 at 3.53 Å)", "La3": "6 Mg (2 at 3.38, 2 at 3.51 and 2 at 3.52 Å) and 7 La (2 at 3.68, 1 at 3.74 and 4 at 3.97 Å)", "Mg1": "8 La (4 at 3.38 and 4 at 3.50 Å) [cube]", "Mg2": "10 La at 3.51 to 3.84 Å"}, "lowest_mixture_of_other_formulas": [{"formula": "LaMg", "space_group": "Pm-3m", "share_of_atoms": 0.583, "formation_energy_eV_per_atom": -0.125, "structure_is_from": "the Materials Project"}, {"formula": "La4Mg", "space_group": "I4/mmm", "share_of_atoms": 0.417, "formation_energy_eV_per_atom": -0.065, "structure_is_from": "the Materials Project"}], "energy_above_that_mixture_meV_per_atom": 63}, "structure": {"cell": {"a": 8.46, "b": 11.155, "c": 5.638}, "sites": [["La", "2a", 0, 0, 0], ["La", "4e", 0.25, 0.25, 0], ["La", "4h", 0.2787, 0, 0.5], ["Mg", "2b", 0.5, 0, 0], ["Mg", "4j", 0, 0.2339, 0.5]], "relaxed_in": "r²SCAN", "before_relaxation": {"source": "a calculated one from the Alexandria database", "space_group": "Cmmm", "cell": {"a": 8.511, "b": 11.032, "c": 5.577}, "sites": [["La", "2a", 0, 0, 0], ["La", "4e", 0.25, 0.25, 0], ["La", "4h", 0.2772, 0, 0.5], ["Mg", "2b", 0.5, 0, 0], ["Mg", "4j", 0, 0.2348, 0.5]]}}, "notes_on_the_results": {"notes": ["Another structure of this formula, one from Alexandria in space group P4/mmm, lies 54 meV per atom below the crystal. That structure has a formation energy of −0.091 eV per atom and 33.4 Å³ per atom, and is listed with 8 atoms in its primitive cell. On its own mesh of k-points, that structure's gap is zero in r²SCAN.", "The magnetic order is undecided, since the lowest states are too close to rank with confidence. DFT often gives a metal weak moments that the real one lacks, so this one's may not be real."]}, "run_times": {"relaxation_and_ground_state": ["The learned potential PET-MAD, first guess at the structure, which DFT may not use (8 atoms): 13 s on 4 vCPUs (Intel Xeon).", "r²SCAN single point, 7 runs (8 atoms): from 8 s (175 k-points, light settings) to 33 s (192 k-points, spin-polarised, light settings) on 4 vCPUs (Intel Xeon), summing to 2.7 min.", "r²SCAN single point, 10 runs (spin-polarised): from 17 s to 46 s (both of those: 16 atoms, 96 k-points, light settings) on 16 vCPUs (Intel Xeon), summing to 5.3 min.", "r²SCAN relaxation, 2 runs (8 atoms, spin-polarised): 37 s (180 k-points, 4 steps) and 47 s (160 k-points, 6 steps) on 16 vCPUs (Intel Xeon).", "r²SCAN single point with band energies (8 atoms, 384 k-points, bands at 144 k-points, spin-polarised): 52 s on 16 vCPUs (Intel Xeon).", "Together these used 2.2 vCPU-hours."]}}